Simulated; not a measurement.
{"subject": "Diffusion of one Ag adatom on Au(111)", "series": ["Adatoms on Au(111), in which the adatom changes", "Ag adatoms on metals' close-packed faces, in which the substrate's metal changes"], "substrate": "The cell has Au₆₄ and one adatom, in 11.60 × 11.60 Å at 60°, and is 22.6 Å high. It was cut from the fcc crystal (a = 4.101 Å in r²SCAN+rVV10), with close-packed rows along x, and its lowest 32 atoms are held. The clean slab was relaxed in each semilocal method, also from one random shake, which found nothing lower by over 0.02 eV. No other reconstruction was tried, whatever the real face does.", "method": {"r²SCAN+rVV10": "Plane-wave PAW in the DFT code, with a cutoff of 450 eV (the middle of a smooth one), 3 × 3 k-points centred on Γ, Gaussian smearing of 0.15 eV extrapolated to zero, and a dipole correction. Sites and saddles were run without spin, unless a test of each found a lower magnetic state. Each site and saddle is converged to 0.03 eV/Å on DFT's own forces, and each saddle's DFT curvature along its path is negative or nearly zero, unless a doubt says otherwise. Forces had an SCF tolerance of 1e-6 eV an atom, which is looser than the default. Each energy had the default, and the program's search for lower electronic states.", "PBEsol": "Converged in the same way at its own lattice constant (-0.4%), with a cutoff of 420 eV. Its points began at r²SCAN+rVV10's, and it had no search of its own for other sites or paths.", "RPBE": "Converged in the same way at its own lattice constant (+2.4%), with a cutoff of 420 eV. Its points began at r²SCAN+rVV10's, and it had no search of its own for other sites or paths.", "search": "The learned potential PET-MAD-S v1.6.0, corrected to this case's 9 r²SCAN+rVV10 points, proposed the structures. From 6 unlike places it found 2 sites and traced 1 path between sites, and 4 exchanges with one surface atom, of which DFT followed the lowest if it came within about 0.6 eV of the hops. Every energy here is DFT's, but which sites a saddle joins, and the stability of each point in other directions, rest on that corrected potential. An exchange that DFT didn't follow can still end far below the adatom's lowest site.", "left_out": "The energies have no zero-point or thermal part, and no spin–orbit coupling. The cell is neutral, and the surface has no defects but those named."}, "known_errors": ["Against 87 measured barriers on flat faces, mostly of metals, r²SCAN+rVV10's median error is 26% (0.08 eV), more often too high than too low, which misses our mark of 20%. Between cases that share an adatom or a substrate and differ by over 0.1 eV, it has the right order in 169 of 186 pairs, with a mean error of 47% of the mean difference. The measurements have errors too, and those of different laboratories sometimes differ severalfold. On the 67 that all three have, the median errors are 25% in r²SCAN+rVV10, 26% in PBEsol and 19% in RPBE.", "Against 26 measured adsorption energies of metal atoms, nearly all on metals, r²SCAN+rVV10's median error is 26% (0.53 eV; always guessing the measured median gives 15%), and it binds too strongly in 21. That misses our mark of 10%.", "A harder search from other starts, begun on another potential, was made for 24 random cases of this sort. It changed none of 31 barriers by over 0.03 eV, and 2 more had a value in only one of the searches. Rearranged structures are only met by chance, and it met one over 0.1 eV below the usual search's lowest in 1 of those cases. In one its lowest site was 1.6 eV (20%) higher.", "In 15 random cases on flat metals, two more layers with a finer k-mesh and more vacuum changed barriers by a mean of 0.01 eV (2% of their mean size) and at most 0.03 eV, and adsorption energies by a mean of 0.04 eV (1% or less of their mean size) and at most 0.14 eV. In 1 case the larger cell gave no barrier. In one more the two cells' lowest sites were unlike structures, 2.8 eV apart.", "In 11 random cases on flat metals, a wider cell changed barriers by a mean of 0.01 eV (3% of their mean size) and at most 0.07 eV, and adsorption energies by a mean of 0.04 eV (1% of their mean size) and at most 0.11 eV. In one more the two cells' lowest sites were unlike structures, 1.1 eV apart."], "meanings": "An adsorption energy is from the clean slab and the free atom, and is negative where the atom binds. A barrier for hopping is the highest saddle on the lowest route that was found from the adatom's lowest site to a copy of it, less that site's energy. A structure counts as rearranged, and not as a site, if an atom of the slab has left its place, or if the adatom lies over 2 Å below where it would touch the slab from above (by covalent radii).", "energies_eV": {"barrier for hopping, in the easiest direction": {"r²SCAN+rVV10": 0.087, "PBEsol": 0.1, "RPBE": 0.074}, "adsorption energy": {"r²SCAN+rVV10": -2.534, "PBEsol": -2.466, "RPBE": -1.633}}, "agreement_between_methods": ["The barrier for hopping spans 0.026 eV among these 3 methods, or 30% of their mean size.", "The adsorption energy spans 0.901 eV among these 3 methods, or 41% of their mean size.", "They agree on the sign of each energy that more than one of them gives."], "rates_per_second": {"about": "At 25, 100, 250 and 400 °C, for crossing one copy of that saddle from the site that its barrier counts from, by transition-state theory with no tunnelling or recrossing. Every method takes r²SCAN+rVV10's prefactors, which treat the adatom alone, on a held slab, as a quantum harmonic oscillator. The prefactors haven't been checked against measurements, and an error of 0.1 eV in a barrier changes a rate 49-fold at 25 °C and 5.6-fold at 400 °C.", "hopping, in the easiest direction": {"prefactor": "1.6e12, 1.6e12, 1.6e12, 1.6e12 (from vibrations of 2.1, 2.1 and 4.0 THz at the site, and 2.7 and 4.1 THz across the saddle)", "note": "The barrier is under 3 kT from 25 °C in RPBE, and from 100 °C in r²SCAN+rVV10, and from 250 °C in PBEsol. The motion is then no longer by separate hops, and the rate is only a scale.", "r²SCAN+rVV10": "5.3e10, 1.1e11, 2.3e11, 3.5e11", "PBEsol": "3.2e10, 7.0e10, 1.7e11, 2.8e11", "RPBE": "8.9e10, 1.6e11, 3.1e11, 4.4e11", "fastest_over_slowest": "2.8, 2.2, 1.8, 1.6"}}, "routes_in_r²SCAN+rVV10": {"barrier for hopping, in the easiest direction": "Routes of this height span the whole plane. On the corrected potential one of them has 2 moves, of 1.7 and 1.7 Å, and advances by (1.4, 2.5) Å."}, "sites_and_saddles_in_r²SCAN+rVV10": {"lowest site": {"place": "an fcc hollow (above no atom of the second layer)", "nearest_neighbours_A": "3 Au at 2.71", "height_over_the_clean_slab's_outermost_atom_A": 2.05, "most_displaced_atom_of_the_slab": "Au, by 0.08 Å", "adatom's_Bader_charge_e": 0.26, "adatom's_Hirshfeld_moment_muB": 0.0, "change_in_the_work_function_eV": -0.53, "atoms_around_the_adatom_A": "Ag 0.00 0.00 0.00; Au 1.51 -0.88 -2.07; Au -0.01 1.75 -2.07; Au -1.52 -0.88 -2.06; Au 2.90 1.67 -2.06; Au -0.01 -3.35 -2.06; Au -2.91 1.68 -2.06"}, "saddle of the hop": {"energy_over_the_lowest_site_eV": 0.087, "place": "a bridge", "nearest_neighbours_A": "2 Au at 2.65, 1 Au at 3.10, 1 Au at 3.15", "height_over_the_clean_slab's_outermost_atom_A": 2.04, "most_displaced_atom_of_the_slab": "Au, by 0.16 Å", "adatom's_Bader_charge_e": 0.26, "adatom's_Hirshfeld_moment_muB": 0.0, "change_in_the_work_function_eV": -0.52, "adatom's_rough_share_of_the_motion_along_the_path": 0.94, "atoms_around_the_adatom_A": "Ag 0.00 0.00 0.00; Au -1.59 0.03 -2.12; Au 1.59 0.03 -2.12; Au 0.00 -2.41 -1.96; Au 0.00 2.47 -1.95; Au -2.93 -2.51 -2.05; Au 2.93 -2.51 -2.05; Au 2.92 2.57 -2.06; Au -2.92 2.57 -2.06"}, "other site 1": {"energy_over_the_lowest_site_eV": 0.015, "place": "an hcp hollow (above an atom of the second layer)", "nearest_neighbours_A": "1 Au at 2.71, 2 Au at 2.72", "height_over_the_clean_slab's_outermost_atom_A": 2.08, "most_displaced_atom_of_the_slab": "Au, by 0.06 Å", "adatom's_Bader_charge_e": 0.26, "adatom's_Hirshfeld_moment_muB": 0.0, "change_in_the_work_function_eV": -0.54, "atoms_around_the_adatom_A": "Ag 0.00 0.00 0.00; Au 1.50 0.86 -2.09; Au 0.00 -1.74 -2.09; Au -1.50 0.86 -2.09; Au 0.00 3.36 -2.07; Au 2.91 -1.68 -2.07; Au -2.91 -1.68 -2.07"}}, "clean_surface": {"work_function_eV": {"r²SCAN+rVV10": 5.18, "PBEsol": 5.23, "RPBE": 4.95}, "top_layer's_d_band_centre_from_the_Fermi_level_eV": {"r²SCAN+rVV10": {"Au": -3.71}}}, "free_atom": {"moment_muB": {"r²SCAN+rVV10": 1.0, "PBEsol": 1.0, "RPBE": 1.0}}, "run_times": ["r²SCAN+rVV10 relaxation of a bulk metal in the DFT code (1 atoms): 8 s on 8 vCPUs (AMD EPYC).", "r²SCAN+rVV10 relaxation of a clean slab (64 atoms): 400 s on 16 vCPUs (AMD EPYC).", "search for sites and paths on the learned potential PET-MAD-S v1.6.0 (65 atoms): 154 s on 8 vCPUs (Intel Xeon).", "r²SCAN+rVV10 single points that steer the search in the DFT code, 2 runs (65 atoms): 69 to 292 s each on 16 vCPUs (AMD EPYC 9755).", "search for sites and paths on the learned potential PET-MAD-S v1.6.0, corrected to the DFT points so far, 2 runs (65 atoms): 133 to 137 s each on 8 vCPUs (AMD EPYC, Intel Xeon).", "r²SCAN+rVV10 points that settle a minimum, and its search for lower states, in the DFT code, 2 runs (65 atoms): 353 to 377 s each on 16 vCPUs (AMD EPYC).", "r²SCAN+rVV10 points that settle a saddle, and its search for lower states, in the DFT code (65 atoms): 596 s on 16 vCPUs (Intel Xeon).", "r²SCAN+rVV10 single point of a clean slab, with the search for lower states, in the DFT code (64 atoms): 299 s on 16 vCPUs (AMD EPYC).", "r²SCAN+rVV10 states of a free atom in the DFT code (1 atoms): 28 s on 8 vCPUs (AMD EPYC).", "r²SCAN+rVV10 single points for the adatom's vibrations in the DFT code, 2 runs (65 atoms): 278 to 909 s each on 16 vCPUs (AMD EPYC, Intel Xeon).", "PBEsol relaxation of a bulk metal in the DFT code (1 atoms): 7 s on 8 vCPUs (AMD EPYC).", "PBEsol relaxation of a clean slab, 2 runs (64 atoms): 18 to 185 s each on 16 vCPUs (AMD EPYC).", "PBEsol single point of a clean slab, with the search for lower states, in the DFT code (64 atoms): 193 s on 16 vCPUs (AMD EPYC).", "PBEsol states of a free atom in the DFT code (1 atoms): 9 s on 8 vCPUs (AMD EPYC).", "PBEsol points that settle a minimum, and its search for lower states, in the DFT code, 2 runs (65 atoms): 356 to 589 s each on 16 vCPUs (Intel Xeon).", "PBEsol points that settle a saddle, and its search for lower states, in the DFT code (65 atoms): 248 s on 16 vCPUs (AMD EPYC).", "RPBE relaxation of a bulk metal in the DFT code (1 atoms): 7 s on 8 vCPUs (AMD EPYC).", "RPBE relaxation of a clean slab, 2 runs (64 atoms): 19 to 195 s each on 16 vCPUs (AMD EPYC).", "RPBE single point of a clean slab, with the search for lower states, in the DFT code (64 atoms): 187 s on 16 vCPUs (AMD EPYC).", "RPBE states of a free atom in the DFT code (1 atoms): 10 s on 8 vCPUs (AMD EPYC).", "RPBE points that settle a minimum, and its search for lower states, in the DFT code, 2 runs (65 atoms): 314 to 688 s each on 16 vCPUs (AMD EPYC, Intel Xeon).", "RPBE points that settle a saddle, and its search for lower states, in the DFT code (65 atoms): 776 s on 16 vCPUs (Intel Xeon)."]}